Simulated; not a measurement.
{"formula": "Cu2Sc2Ge4O13", "space_group": "P2_1/m", "property": "Bader charges", "method": {"name": "r²SCAN+U (U = 3 eV on Cu), with Bader's analysis of the density", "program": "our DFT code", "known_error": "In our tests on over 100 crystals, our DFT code's and VASP's mean charges of an element differed by 0.01 e in the median, and by about 0.3 e at most, in perchlorates, where our DFT code's match a calculation with all the electrons."}, "notes": ["Sites are numbered by element in the order of the structure's list, and are given only where an element's atoms differ by 0.05 e or more.", "A Bader charge is not an oxidation state: in a salt it's usually smaller, and in an alloy it also counts how the atoms share the space.", "Our own script averages the atoms' charges, and gives any maximum of the density on a bond between two like atoms of a non-metal or metalloid to those atoms.", "The remaining notes are on the crystal's structure and ground state.", "In our tests on ten oxides and oxychlorides of divalent Cu, the gap in r²SCAN with a U missed measured ones by 0.4 eV on average, and was from 1.0 too narrow to 0.4 too wide.", "r²SCAN+U can choose the wrong magnetic order, or give one to a crystal that really has none."], "values": {"mean_charges_e": {"Cu": 1.26, "Sc": 2.16, "Ge": 2.5, "O": -1.3}, "charges_of_unlike_sites_e": {"Ge1": 2.53, "Ge2": 2.48, "Ge3": 2.47, "Ge4": 2.51, "O1": -1.34, "O2": -1.28, "O3": -1.27, "O4": -1.34, "O5": -1.34, "O6": -1.29, "O7": -1.23, "O8": -1.33, "O9": -1.28}, "mean_basin_volumes_Å3": {"Cu": 11.2, "Sc": 8.7, "Ge": 7.5, "O": 14.8}}, "structure": {"cell": {"a": 4.905, "b": 8.723, "c": 12.352, "beta": 95.82}, "sites": [["Cu", "4f", 0.0474, 0.0031, 0.1229], ["Sc", "4f", 0.0474, 0.5604, 0.3722], ["Ge", "2e", 0.3999, 0.25, 0.4856], ["Ge", "2e", 0.5042, 0.25, 0.7683], ["Ge", "2e", 0.6023, 0.25, 0.007], ["Ge", "2e", 0.6679, 0.25, 0.2472], ["O", "2e", 0.2085, 0.25, 0.6773], ["O", "2e", 0.357, 0.25, 0.8939], ["O", "2e", 0.437, 0.25, 0.1269], ["O", "2e", 0.4493, 0.25, 0.3473], ["O", "2e", 0.7115, 0.25, 0.5669], ["O", "4f", 0.1286, 0.585, 0.7495], ["O", "4f", 0.197, 0.5851, 0.9958], ["O", "4f", 0.2103, 0.0819, 0.4962], ["O", "4f", 0.2899, 0.5871, 0.2403]], "relaxed_in": "r²SCAN+U (U = 3 eV on Cu)", "starting_structure": "a measured one from the Crystallography Open Database"}, "ground_state": {"method": "r²SCAN+U", "program": "our DFT code", "energy_above_hull_meV_per_atom": 8, "magnetic_order": "antiferromagnetic"}, "run_times": {"this_property": ["Our DFT code, r²SCAN+U single point with Bader charges (42 atoms, 72 k-points, spin-polarised): 2.6 min on 16 vCPUs (AMD EPYC)."]}}